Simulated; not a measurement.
{"formula": "AgCu2GaTe4", "space_group": "I-42m", "property": "optical response and colour of a metal", "method": {"name": "r²SCAN+rVV10", "program": "dft", "known_error": "In our tests on 21 metals, its reflectance near 633 nm missed the measured one by 4 percentage points in the median, but by 19 to 28 in copper, TiN and AuAl₂, and in an earlier test by 38 in VN."}, "notes": ["The spectrum is that of independent particles, without local fields or spin–orbit coupling. The free electrons' damping isn't calculated, but taken as 0.1 eV. The transitions between bands are smeared by 0.1 eV, and their lifetimes, which would smooth peaks and dips, are left out.", "A reflectance is a flat surface's at normal incidence, and the colour is that of its mirror reflection in daylight. They and ε are means over polarisations. The film is free-standing and has that mean ε, and the sunlight is AM1.5G. The sphere is far smaller than the wavelength, and a value for a range is a mean over photon energy. The dip is the lowest clear local minimum from 390 to 750 nm, and its place is only rough.", "r²SCAN+rVV10 puts the filled d bands of Cu too high, so any transitions from them begin too low, in a true metal by some tenths of an eV.", "The lowest plasmon is taken as the first energy at which ε₁ rises through zero with an ε₂ under 2, or under 5 if that zero is sharp. The strongest peak of energy loss can lie far higher."], "structure": {"cell": {"a": 6.068, "c": 11.768}, "sites": [["Ag", "2a", 0, 0, 0], ["Cu", "4d", 0, 0.5, 0.25], ["Ga", "2b", 0, 0, 0.5], ["Te", "8i", 0.2434, 0.2434, 0.365]], "relaxed_in": "r²SCAN+rVV10", "starting_structure": "a calculated one from the Alexandria database"}, "values": {"unscreened_plasma_energy_of_free_electrons_eV": 3.57, "least_unscreened_plasma_energy_over_polarisations_eV": 3.52, "polarisation_of_plasmon_and_onset": "none, as they are those of the mean ε", "lowest_plasmon_eV": 1.82, "interband_onset_eV": null, "width_of_clear_window_above_plasmon_eV": 0.0, "reflectance_percent": {"450 nm": 23, "550 nm": 15, "633 nm": 4, "650 nm": 6}, "permittivity_at_633_nm": {"ε1": 1.4, "ε2": 1.0}, "dip_in_reflectance": {"wavelength_nm": 630, "reflectance_percent": 4}, "interband_ε2": {"0.5 eV": 28, "0.75 eV": 22, "1 eV": 9.7, "1.25 eV": 4.8, "1.5 eV": 2.7, "2 eV": 0.78, "3 eV": 3.8, "5 eV": 11}, "colour_CIELAB": {"L*": 44, "a*": -14, "b*": -19, "C*": 24}, "sunlight_absorbed_by_an_opaque_piece_percent": 55, "daylight_through_a_10_nm_film_percent": 83, "width_of_hyperbolic_range_eV": 0.0, "absorption_of_a_small_sphere_in_water_um2_per_um3": {"400 to 700 nm": 9.1, "700 to 1350 nm": 27}, "mean_interband_ε2_from_800_to_2500_nm": 13}, "ground_state": {"method": "r²SCAN+rVV10", "program": "dft", "energy_above_hull_meV_per_atom": 36, "magnetic_order": "none"}, "notes_on_the_results": {"notes": ["The free electrons' plasma energy is 3.57 eV (3.5 across c and 3.7 along c). With the transitions between bands, the lowest plasmon lies at 1.82 eV, where the mean ε₁ rises through zero and ε₂, with the free electrons' part, is 1.4. By axis, the lowest plasmons are: 1.81 eV across c and 1.85 eV along c.", "Up to 8 eV, the mean ε₂ of the transitions between bands has a local peak of 13 at 4.6 eV. It is already over 1 at 0.3 eV, the lowest energy that is looked at, so no onset is given. But it falls under 1 higher up. Counting only energies below 5 eV, it stays there longest from 1.90 eV, and that stretch ends at 2.26 eV. It is over 1 at the plasmon, so no clear window, in which it would stay under 1, opens there.", "Between 0.5 and 5 eV, a small sphere of it in water absorbs with its most prominent peak at 1.60 eV, where its cross-section for each volume is 74 μm² per μm³ and ε is −3.3 + 2.2i for the polarisation that absorbs most. The sphere's plasmon needs ε₁ near −3.5 and a small ε₂.", "From 5.42 eV to 6.40 eV, ε₁ is negative for one polarisation and positive for another. But to count as hyperbolic it has to be larger in size than ε₂ in both, and no such range is 0.05 eV wide. Within that stretch it comes nearest at 5.65 eV, where ε is −1.0 + 8.7i across c and 0.91 + 7.6i along c."]}, "run_times": {"this_property": ["r²SCAN+rVV10 single point with independent-particle optics (8 atoms, 245 k-points, 128 bands, k·p interpolation between the k-points): 1.7 min on 4 vCPUs (AMD EPYC)."]}}